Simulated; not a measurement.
{"series": "Monolayers with Os on the site of a cation", "what_changes": "the host", "about": "These values are gathered from the members' own records, and the series may have further members that aren't given here. A pair of members is compared in the methods that have both. The methods disagree on it if two put it in opposite orders, each by more than any stated margin, and it's otherwise too close to tell if one is within that margin. Signs are counted likewise. A percentage is null where the mean size is within the margin. Agreement between methods doesn't show that they're right.", "quantities": [{"quantity": "the neutral defect's formation energy, with every element from its own phase, in eV", "methods_and_checks": ["Plane-wave DFT, of single defects or pairs in free-standing monolayers, in cells of 72 to 252 sites at Γ, with no spin–orbit coupling. Each charge's lowest shape and spin was searched for, and charged cells are corrected to a lone defect. HSE06, r²SCAN+rVV10 and rev-vdW-DF2 are relaxed on their own lattices. The screened hybrid, whose exact exchange follows the sheet's screening, is a single point on HSE06's structure. X_Y is X on a site of Y, v a vacancy, ad an adatom and i an interstitial. The levels missed their lab check, by about 15% of the gap against 12 that were measured on substrates, and ordered those no better than chance. HSE06's type of doping was right in 24 of 26 cases. No formation energy was checked against a measurement."], "members": [{"member": "Os_Mo in MoS₂", "note": "Its reservoir is a metal that HSE06 suits poorly.", "HSE06": 3.3, "r²SCAN+rVV10": 3.44, "rev-vdW-DF2": 3.32}, {"member": "Os_W in WS₂", "note": "Its reservoir is a metal that HSE06 suits poorly.", "HSE06": 3.27, "r²SCAN+rVV10": 3.37, "rev-vdW-DF2": 3.28}, {"member": "Os_W in WSe₂", "note": "Its reservoir is a metal that HSE06 suits poorly.", "HSE06": 2.53, "r²SCAN+rVV10": 2.65, "rev-vdW-DF2": 2.57}, {"member": "Os_Mo in MoSe₂", "note": "Its reservoir is a metal that HSE06 suits poorly.", "HSE06": 2.77, "r²SCAN+rVV10": 2.95, "rev-vdW-DF2": 2.82}, {"member": "Os_Mo in MoTe₂", "note": "Its reservoir is a metal that HSE06 suits poorly.", "HSE06": 1.66, "r²SCAN+rVV10": 1.93, "rev-vdW-DF2": 1.87}, {"member": "Os_B in h-BN", "note": "Its reservoir is a metal that HSE06 suits poorly. The defect bends or strains the whole cell, so its energies depend on the cell's size, and a substrate would change them.", "HSE06": 8.88, "r²SCAN+rVV10": 9.24, "rev-vdW-DF2": 9.06}, {"member": "Os_Hf in HfS₂", "note": "Its reservoir is a metal that HSE06 suits poorly.", "HSE06": 5.59, "r²SCAN+rVV10": 5.82, "rev-vdW-DF2": 5.46}, {"member": "Os_Pt in PtSe₂", "note": "Its reservoir is a metal that HSE06 suits poorly.", "HSE06": 1.88, "r²SCAN+rVV10": 1.86, "rev-vdW-DF2": 1.96}, {"member": "Os_Pt in PtS₂", "note": "Its reservoir is a metal that HSE06 suits poorly.", "HSE06": 1.45, "r²SCAN+rVV10": 1.46, "rev-vdW-DF2": 1.58}, {"member": "Os_Sn in SnS₂", "note": "Its reservoir is a metal that HSE06 suits poorly.", "HSE06": 0.86, "r²SCAN+rVV10": 1.17, "rev-vdW-DF2": 0.95}, {"member": "Os_Pd in PdSe₂", "note": "Its reservoir is a metal that HSE06 suits poorly.", "HSE06": 2.82, "r²SCAN+rVV10": 2.81, "rev-vdW-DF2": 2.99}, {"member": "Os_Pd in PdS₂", "note": "Its reservoir is a metal that HSE06 suits poorly.", "HSE06": 2.45, "r²SCAN+rVV10": 2.43, "rev-vdW-DF2": 2.55}], "agreement": {"margin": 0.1, "all methods": {"on_each_member's_sign": {"agree": 12, "disagree": 0}, "on_each_pair's_order": {"agree": 62, "disagree": 1, "too_close_to_tell": 3}}, "r²SCAN+rVV10 against HSE06": {"on_each_member's_sign": {"agree": 12, "disagree": 0}, "on_each_pair's_order": {"agree": 62, "disagree": 0, "too_close_to_tell": 4}, "mean_difference": 0.139, "mean_absolute_difference_as_percent_of_the_mean_size": 4.7, "mean_absolute_difference_in_changes_between_members_as_percent_of_their_mean_size": 7.2}, "rev-vdW-DF2 against HSE06": {"on_each_member's_sign": {"agree": 12, "disagree": 0}, "on_each_pair's_order": {"agree": 62, "disagree": 0, "too_close_to_tell": 4}, "mean_difference": 0.0792, "mean_absolute_difference_as_percent_of_the_mean_size": 3.2, "mean_absolute_difference_in_changes_between_members_as_percent_of_their_mean_size": 4.8}}}, {"quantity": "the (+1/0) level, in eV above the middle of each method's own gap", "methods_and_checks": ["Plane-wave DFT, of single defects or pairs in free-standing monolayers, in cells of 72 to 252 sites at Γ, with no spin–orbit coupling. Each charge's lowest shape and spin was searched for, and charged cells are corrected to a lone defect. HSE06, r²SCAN+rVV10 and rev-vdW-DF2 are relaxed on their own lattices. The screened hybrid, whose exact exchange follows the sheet's screening, is a single point on HSE06's structure. X_Y is X on a site of Y, v a vacancy, ad an adatom and i an interstitial. The levels missed their lab check, by about 15% of the gap against 12 that were measured on substrates, and ordered those no better than chance. HSE06's type of doping was right in 24 of 26 cases. No formation energy was checked against a measurement."], "members": [{"member": "Os_Mo in MoS₂", "note": "HSE06's gap is 2.22 eV.", "HSE06": -0.09, "screened hybrid": -0.02, "r²SCAN+rVV10": -0.06, "rev-vdW-DF2": -0.12}, {"member": "Os_W in WS₂", "note": "HSE06's gap is 2.36 eV.", "HSE06": -0.27, "screened hybrid": -0.2, "r²SCAN+rVV10": -0.2, "rev-vdW-DF2": -0.27}, {"member": "Os_W in WSe₂", "note": "HSE06's gap is 2.08 eV.", "HSE06": -0.35, "screened hybrid": -0.28, "r²SCAN+rVV10": -0.28, "rev-vdW-DF2": -0.34}, {"member": "Os_Mo in MoSe₂", "note": "HSE06's gap is 1.98 eV.", "HSE06": -0.19, "screened hybrid": -0.11, "r²SCAN+rVV10": -0.12, "rev-vdW-DF2": -0.2}, {"member": "Os_Mo in MoTe₂", "note": "HSE06's gap is 1.57 eV.", "HSE06": -0.31, "screened hybrid": -0.2, "r²SCAN+rVV10": -0.19, "rev-vdW-DF2": -0.25}, {"member": "Os_B in h-BN", "note": "HSE06's gap is 5.67 eV.", "HSE06": -1.96, "screened hybrid": -1.78, "r²SCAN+rVV10": -2.06, "rev-vdW-DF2": -1.85}, {"member": "Os_Hf in HfS₂", "note": "HSE06's gap is 2.18 eV.", "HSE06": -0.61, "screened hybrid": -0.58, "r²SCAN+rVV10": -0.53, "rev-vdW-DF2": -0.56}, {"member": "Os_Pt in PtSe₂", "note": "HSE06's gap is 1.98 eV.", "HSE06": -0.93, "screened hybrid": -0.76, "r²SCAN+rVV10": -0.7, "rev-vdW-DF2": -0.63}, {"member": "Os_Pt in PtS₂", "note": "HSE06's gap is 2.69 eV.", "HSE06": -0.95, "screened hybrid": -0.83, "r²SCAN+rVV10": -0.74, "rev-vdW-DF2": -0.68}, {"member": "Os_Sn in SnS₂", "note": "HSE06's gap is 2.52 eV.", "HSE06": -0.86, "screened hybrid": -0.85, "r²SCAN+rVV10": -0.77, "rev-vdW-DF2": -0.67}, {"member": "Os_Pd in PdSe₂", "note": "HSE06's gap is 2.21 eV.", "HSE06": -1.13, "screened hybrid": -1.11, "r²SCAN+rVV10": -1.06, "rev-vdW-DF2": -0.96}, {"member": "Os_Pd in PdS₂", "note": "HSE06's gap is 2.19 eV.", "HSE06": -0.96, "screened hybrid": -0.83, "r²SCAN+rVV10": -0.79, "rev-vdW-DF2": -0.66}], "agreement": {"margin": 0.1, "all methods": {"on_each_member's_sign": {"agree": 11, "disagree": 0, "too_close_to_tell": 1}, "on_each_pair's_order": {"agree": 52, "disagree": 0, "too_close_to_tell": 14}}, "screened hybrid against HSE06": {"on_each_member's_sign": {"agree": 11, "disagree": 0, "too_close_to_tell": 1}, "on_each_pair's_order": {"agree": 54, "disagree": 0, "too_close_to_tell": 12}, "mean_difference": 0.0883, "mean_absolute_difference_as_percent_of_the_mean_size": 12.3, "mean_absolute_difference_in_changes_between_members_as_percent_of_their_mean_size": 11.0}, "r²SCAN+rVV10 against HSE06": {"on_each_member's_sign": {"agree": 11, "disagree": 0, "too_close_to_tell": 1}, "on_each_pair's_order": {"agree": 54, "disagree": 0, "too_close_to_tell": 12}, "mean_difference": 0.0925, "mean_absolute_difference_as_percent_of_the_mean_size": 15.2, "mean_absolute_difference_in_changes_between_members_as_percent_of_their_mean_size": 16.1}, "rev-vdW-DF2 against HSE06": {"on_each_member's_sign": {"agree": 11, "disagree": 0, "too_close_to_tell": 1}, "on_each_pair's_order": {"agree": 52, "disagree": 0, "too_close_to_tell": 14}, "mean_difference": 0.118, "mean_absolute_difference_as_percent_of_the_mean_size": 17.4, "mean_absolute_difference_in_changes_between_members_as_percent_of_their_mean_size": 24.6}}}, {"quantity": "the (0/-1) level, in eV above the middle of each method's own gap", "methods_and_checks": ["Plane-wave DFT, of single defects or pairs in free-standing monolayers, in cells of 72 to 252 sites at Γ, with no spin–orbit coupling. Each charge's lowest shape and spin was searched for, and charged cells are corrected to a lone defect. HSE06, r²SCAN+rVV10 and rev-vdW-DF2 are relaxed on their own lattices. The screened hybrid, whose exact exchange follows the sheet's screening, is a single point on HSE06's structure. X_Y is X on a site of Y, v a vacancy, ad an adatom and i an interstitial. The levels missed their lab check, by about 15% of the gap against 12 that were measured on substrates, and ordered those no better than chance. HSE06's type of doping was right in 24 of 26 cases. No formation energy was checked against a measurement."], "members": [{"member": "Os_Mo in MoS₂", "note": "HSE06's gap is 2.22 eV.", "HSE06": 1.16, "screened hybrid": 1.17, "r²SCAN+rVV10": 1.07, "rev-vdW-DF2": 1.08}, {"member": "Os_W in WS₂", "note": "HSE06's gap is 2.36 eV.", "HSE06": 1.18, "screened hybrid": 1.17, "r²SCAN+rVV10": 1.1, "rev-vdW-DF2": 1.07}, {"member": "Os_W in WSe₂", "note": "HSE06's gap is 2.08 eV.", "HSE06": 0.93, "screened hybrid": 0.93, "r²SCAN+rVV10": 0.9, "rev-vdW-DF2": 0.89}, {"member": "Os_Mo in MoSe₂", "note": "HSE06's gap is 1.98 eV.", "HSE06": 0.87, "screened hybrid": 0.91, "r²SCAN+rVV10": 0.88, "rev-vdW-DF2": 0.9}, {"member": "Os_Mo in MoTe₂", "note": "HSE06's gap is 1.57 eV.", "HSE06": 0.49, "screened hybrid": 0.57, "r²SCAN+rVV10": 0.55, "rev-vdW-DF2": 0.65}, {"member": "Os_B in h-BN", "note": "HSE06's gap is 5.67 eV.", "HSE06": 1.46, "screened hybrid": 1.73, "r²SCAN+rVV10": 1.23, "rev-vdW-DF2": 1.2}, {"member": "Os_Hf in HfS₂", "note": "HSE06's gap is 2.18 eV.", "HSE06": 0.15, "screened hybrid": 0.14, "r²SCAN+rVV10": 0.1, "rev-vdW-DF2": -0.01}, {"member": "Os_Pt in PtSe₂", "note": "HSE06's gap is 1.98 eV.", "HSE06": 0.2, "screened hybrid": 0.3, "r²SCAN+rVV10": 0.31, "rev-vdW-DF2": 0.3}, {"member": "Os_Pt in PtS₂", "note": "HSE06's gap is 2.69 eV.", "HSE06": 0.37, "screened hybrid": 0.4, "r²SCAN+rVV10": 0.42, "rev-vdW-DF2": 0.36}, {"member": "Os_Sn in SnS₂", "note": "HSE06's gap is 2.52 eV.", "HSE06": 0.13, "screened hybrid": 0.15, "r²SCAN+rVV10": 0.12, "rev-vdW-DF2": 0.08}, {"member": "Os_Pd in PdSe₂", "note": "HSE06's gap is 2.21 eV.", "HSE06": 0.64, "screened hybrid": 0.56, "r²SCAN+rVV10": 0.44, "rev-vdW-DF2": 0.33}, {"member": "Os_Pd in PdS₂", "note": "HSE06's gap is 2.19 eV.", "HSE06": 0.87, "screened hybrid": 0.79, "r²SCAN+rVV10": 0.63, "rev-vdW-DF2": 0.48}], "agreement": {"margin": 0.1, "all methods": {"on_each_member's_sign": {"agree": 10, "disagree": 0, "too_close_to_tell": 2}, "on_each_pair's_order": {"agree": 54, "disagree": 2, "too_close_to_tell": 10}}, "screened hybrid against HSE06": {"on_each_member's_sign": {"agree": 12, "disagree": 0}, "on_each_pair's_order": {"agree": 57, "disagree": 0, "too_close_to_tell": 9}, "mean_difference": 0.0308, "mean_absolute_difference_as_percent_of_the_mean_size": 8.6, "mean_absolute_difference_in_changes_between_members_as_percent_of_their_mean_size": 18.5}, "r²SCAN+rVV10 against HSE06": {"on_each_member's_sign": {"agree": 11, "disagree": 0, "too_close_to_tell": 1}, "on_each_pair's_order": {"agree": 56, "disagree": 1, "too_close_to_tell": 9}, "mean_difference": -0.0583, "mean_absolute_difference_as_percent_of_the_mean_size": 13.7, "mean_absolute_difference_in_changes_between_members_as_percent_of_their_mean_size": 25.7}, "rev-vdW-DF2 against HSE06": {"on_each_member's_sign": {"agree": 10, "disagree": 0, "too_close_to_tell": 2}, "on_each_pair's_order": {"agree": 54, "disagree": 2, "too_close_to_tell": 10}, "mean_difference": -0.0933, "mean_absolute_difference_as_percent_of_the_mean_size": 20.1, "mean_absolute_difference_in_changes_between_members_as_percent_of_their_mean_size": 36.7}}}]}